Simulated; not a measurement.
{"formula": "Ca2Ir2Si", "space_group": "C2/c", "property": "Seebeck coefficient against doping and temperature", "of": {"carriers": "electrons"}, "method": {"name": "Boltzmann equation at a constant relaxation time, on r²SCAN's bands with spin–orbit coupling", "program": "The DFT code and BoltzTraP2 26.3.1", "known_error": "In our tests on six undoped semimetals at 300 K, it had the wrong sign in four, and missed the measured coefficients by 9 to 177 μV/K. In later tests with the DFT code on ScAs and WSi₂, whose bands overlap by over 1 eV, it had the right signs, and missed their small coefficients by up to 7 μV/K. Our only test on a doped crystal whose bands overlap by over 0.1 eV in r²SCAN was Cu₃SbSe₄, which is really a semiconductor, and there it missed measured coefficients by up to 340 μV/K."}, "notes": ["Each mass is that of one parabolic band with as many electrons and the same conductivity or Seebeck coefficient. Those are of the electrons alone, and count the undoped crystal's own among them.", "The values without an axis are for grains of all orientations side by side. In so low a symmetry the axes are the conductivity's principal ones, which are found anew at each doping and temperature.", "While one sign of carrier conducts, the coefficient depends on how the relaxation time changes with energy, and not on its length. The second set of values has scattering in proportion to the density of states, which in doped crystals missed measurements by more, nearly always falling short, and sometimes had the wrong sign. Among undoped semimetals it had the measured sign in CoSi, NbP, NbAs, TaAs and ScAs, but on r²SCAN's bands not in Fe₂VAl.", "Doping only moves the Fermi level in the static crystal's bands, which is crude at 10²¹ per cm³. Phonon drag and polarons are left out, and whether the crystal can be so doped or so heated isn't calculated."], "caution": "Some of these results are doubtful; see the notes after them.", "values": {"net_doping_per_cm3": [1e+18, 1e+19, 1e+20, 1e+21], "seebeck_coefficient_microvolt_per_K": {"300 K": [-9, -9, -9, -6], "600 K": [-16, -16, -16, -12], "900 K": [-20, -20, -19, -17]}, "seebeck_coefficient_with_scattering_by_density_of_states_microvolt_per_K": {"300 K": [-11, -11, -9, 9], "600 K": [-13, -13, -11, 7], "900 K": [-13, -13, -12, 4]}, "seebeck_coefficient_by_axis_microvolt_per_K": {"best conducting": {"300 K": [-13, -12, -12, -6], "600 K": [-23, -23, -22, -15], "900 K": [-30, -30, -29, -23]}, "second": {"300 K": [1, 0, 0, -9], "600 K": [2, 1, 0, -7], "900 K": [6, 5, 5, -1]}, "third": {"300 K": [-6, -6, -5, 2], "600 K": [-8, -8, -8, -4], "900 K": [-4, -4, -5, -10]}}, "conductivity_over_relaxation_time_1e18_per_ohm_m_s": {"300 K": [100, 100, 100, 110], "600 K": [100, 100, 100, 110], "900 K": [100, 100, 100, 110]}, "conductivity_over_relaxation_time_by_axis_1e18_per_ohm_m_s": {"best conducting": {"300 K": [210, 210, 210, 240], "600 K": [210, 210, 210, 230], "900 K": [200, 200, 200, 220]}, "second": {"300 K": [55, 55, 55, 58], "600 K": [57, 57, 57, 59], "900 K": [60, 60, 60, 60]}, "third": {"300 K": [38, 38, 38, 38], "600 K": [37, 37, 37, 38], "900 K": [37, 37, 37, 39]}}, "undoped_seebeck_coefficient_microvolt_per_K": {"300 K": -9, "600 K": -16, "900 K": -20}, "undoped_seebeck_coefficient_with_scattering_by_density_of_states_microvolt_per_K": {"300 K": -11, "600 K": -13, "900 K": -13}, "undoped_seebeck_coefficient_by_axis_microvolt_per_K": {"best conducting": {"300 K": -13, "600 K": -23, "900 K": -30}, "second": {"300 K": 1, "600 K": 2, "900 K": 6}, "third": {"300 K": -6, "600 K": -8, "900 K": -4}}, "undoped_conductivity_over_relaxation_time_1e18_per_ohm_m_s": {"300 K": 100, "600 K": 100, "900 K": 100}, "undoped_conductivity_over_relaxation_time_by_axis_1e18_per_ohm_m_s": {"best conducting": {"300 K": 210, "600 K": 210, "900 K": 200}, "second": {"300 K": 55, "600 K": 57, "900 K": 60}, "third": {"300 K": 38, "600 K": 37, "900 K": 37}}, "undoped_carriers_of_each_sign_per_cm3": {"300 K": 8.1e+20, "600 K": 8.8e+20, "900 K": 1e+21}, "fermi_level_above_the_conduction_band_bottom_eV": {"300 K": [0.18, 0.19, 0.19, 0.28], "600 K": [0.18, 0.19, 0.19, 0.27], "900 K": [0.18, 0.18, 0.19, 0.26]}, "conductivity_mass_in_electron_masses": {"300 K": [0.4, 0.4, 0.41, 0.51], "600 K": [0.44, 0.45, 0.45, 0.55], "900 K": [0.52, 0.52, 0.53, 0.62]}, "seebeck_mass_in_electron_masses": {"300 K": [1.0, 1.0, 1.0, 0.92], "600 K": [1.1, 1.1, 1.1, 0.98], "900 K": [1.1, 1.1, 1.1, 1.0]}, "highest_power_factor_over_relaxation_time_1e10_W_per_m_K2_s": {"300 K": 0.88, "600 K": 2.7, "900 K": 3.8}, "doping_at_that_power_factor_per_cm3": {"300 K": 1e+17, "600 K": 1e+17, "900 K": 1e+17}, "seebeck_coefficient_at_that_power_factor_microvolt_per_K": {"300 K": -9, "600 K": -16, "900 K": -20}, "overlap_of_these_bands_eV": 0.54}, "structure": {"cell": {"a": 9.675, "b": 5.821, "c": 7.288, "beta": 100.45}, "sites": [["Ca", "8f", 0.1459, 0.1313, 0.1388], ["Ir", "8f", 0.1324, 0.3571, 0.51], ["Si", "4e", 0, 0.5647, 0.25]], "relaxed_in": "r²SCAN", "starting_structure": "a measured one from the Crystallography Open Database"}, "ground_state": {"method": "r²SCAN", "program": "dft", "energy_above_hull_meV_per_atom": 0, "magnetic_order": "none"}, "notes_on_the_results": {"notes": ["The undoped crystal's own electrons and holes change the coefficient by 10 μV/K or more up to 10²¹ per cm³ at 300 K, up to 10²¹ at 600 K and up to 10²¹ at 900 K, and the second set's often at heavier doping and lower temperature too. Those values hang on the overlap, and on giving electrons and holes the same relaxation time. HSE06 gives these bands no gap.", "The bands have an overlap of 0.54 eV, against an overlap of 0.75 eV without spin–orbit coupling. A narrow gap or an overlap can change much with the method, and these results with it.", "Within 0.3 eV of their bottom, the conduction bands have minima at a point near k = (0.32, 0.54, −0.02) (4 valleys), at the zone-boundary point k = (1, 0, 0) (one valley, 0.02 eV higher) and at a point near k = (0.17, 0, −0.37) (2 valleys, 0.24 eV higher). Here k is in the reciprocal axes of the conventional cell. Valleys with a barrier of under 15 meV between them count as one.", "BoltzTraP2 interpolated the bands from 752 k-points that symmetry leaves distinct, and misses further points in and around the overlap by about 8 meV.", "If the real crystal has a gap, even HSE06 may leave it too narrow or closed, since the structure was relaxed without one, which can move the bonds that set it.", "The undoped values hang on the overlap, and the coefficient above all on the assumption that electrons and holes have the same relaxation time.", "The highest power factor is sought among the dopings of 10¹⁷ to 10²¹ per cm³ that give the coefficient the carriers' own sign, and leave the Fermi level within 0.5 eV of the overlap. At 300, 600 and 900 K it is still rising at one of those limits. At 300, 600 and 900 K its coefficient is under 100 μV/K in size, so the carriers' own conduction of heat would leave a poor thermoelectric."]}, "run_times": {"this_property": ["r²SCAN+SOC single point with band energies, 4 runs (10 atoms, 288 k-points): from 38 s (bands at 57 k-points) to 80 s (bands at 292 k-points) on 16 vCPUs (AMD EPYC), summing to 4.1 min.", "BoltzTraP2, band interpolation and Boltzmann transport (10 atoms, 11 bands, 752 irreducible k-points): 31 s on 4 vCPUs (Intel Xeon).", "BoltzTraP2, band interpolation and search for valleys (10 atoms, 11 bands, 752 irreducible k-points): 24 s on 4 vCPUs (Intel Xeon).", "Together these used 69 vCPU-minutes."]}}